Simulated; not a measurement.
{"formula": "PbSn5Br12", "space_group": "C2/m", "property": "relaxed structure and formation energy", "method": {"name": "r²SCAN+rVV10", "program": "dft", "known_error": "On layered crystals in our tests, it missed measured formation enthalpies by 0.08 eV per atom and volumes by 1.9% on average. Its competing phases and elements may have used any of our builds. Put on one zero, their energies agreed within 0.13 meV per atom in nine of ten, but about one magnetic run in fifty ended in another state."}, "notes": ["A learned potential took the relaxation's first steps, and DFT finished it. No distortion of lower symmetry was looked for, except any that an order of spins or orbitals brings, so the crystal may be unstable against one.", "The values with spin–orbit coupling rest on a further run, with no atom moved. All the others leave it out. In our tests on four compounds of Pb, formation energies lay 0.12 eV per atom below measured enthalpies on average without the coupling, and 0.03 below with it.", "The hull is built from a list of measured and predicted phases of these elements, in the same method. Most of those were relaxed by a learned potential and then loosely by DFT, which in a few left the potential's cell as it was.", "Without spin–orbit coupling, which lowers free atoms of Tl, Pb, Bi and Po, the cohesive energy is too high.", "A label such as Sn1 counts that element's sites, in the structure's order.", "The formation energy is relative to fcc Pb, grey Sn and solid Br₂.", "Our list of phases has no other structure of this formula, so none was compared.", "Without spin–orbit coupling, the gap in r²SCAN+rVV10 of a halide of Tl or Pb is typically about 10% too narrow.", "With spin–orbit coupling a gap in r²SCAN+rVV10 is usually too narrow, so it needn't be nearer the real one than the gap without."], "caution": "Some of these results are doubtful; see the notes after them.", "values": {"formation_energy_eV_per_atom": -0.819, "energy_above_hull_meV_per_atom": 50, "cohesive_energy_eV_per_atom": 2.94, "band_gap_eV": 2.25, "density_g_per_cm3": 4.78, "volume_Å3_per_atom": 33.99, "magnetic_order": "none", "formation_energy_with_spin_orbit_eV_per_atom": -0.793, "band_gap_with_spin_orbit_eV": 2.11, "dimensions_of_bonding": 2, "is_polar": false, "nearest_neighbours_Å": {"Sn–Br": 2.99, "Pb–Br": 3.04}, "neighbours": {"Pb": "6 Br at 3.04 Å [PbBr₆ octahedron]", "Sn1, Sn2 and Sn3": "6 Br at 2.99 to 3.00 Å [SnBr₆ octahedron]", "Br1 and Br3": "3 Sn at 2.99 to 3.00 Å", "Br2 and Br4": "2 Sn at 2.99 Å and 1 Pb at 3.04 Å"}, "lowest_mixture_of_other_formulas": [{"formula": "SnBr2", "space_group": "Pnma", "share_of_atoms": 0.833, "formation_energy_eV_per_atom": -0.832, "structure_is_from": "the Materials Project"}, {"formula": "PbBr2", "space_group": "Pnma", "share_of_atoms": 0.167, "formation_energy_eV_per_atom": -1.055, "structure_is_from": "the Materials Project"}], "energy_above_that_mixture_meV_per_atom": 50}, "structure": {"cell": {"a": 7.49, "b": 12.972, "c": 12.839, "beta": 101.22}, "sites": [["Pb", "2a", 0, 0, 0], ["Sn", "2d", 0, 0.5, 0.5], ["Sn", "4g", 0, 0.3333, 0], ["Sn", "4h", 0, 0.1666, 0.5], ["Br", "4i", 0.1228, 0, 0.3678], ["Br", "4i", 0.2936, 0, 0.8669], ["Br", "8j", 0.1227, 0.3332, 0.3686], ["Br", "8j", 0.2134, 0.169, 0.1331]], "relaxed_in": "r²SCAN+rVV10", "before_relaxation": {"source": "a calculated one from the Alexandria database", "space_group": "C2/m", "cell": {"a": 7.612, "b": 13.26, "c": 14.005, "beta": 90.05}, "sites": [["Pb", "2a", 0, 0, 0], ["Sn", "2d", 0, 0.5, 0.5], ["Sn", "4g", 0, 0.3333, 0], ["Sn", "4h", 0, 0.1666, 0.5], ["Br", "4i", 0.1656, 0, 0.3822], ["Br", "4i", 0.3387, 0, 0.8807], ["Br", "8j", 0.1657, 0.3333, 0.3824], ["Br", "8j", 0.1685, 0.1689, 0.1193]]}}, "notes_on_the_results": {"notes": ["Through its 6 Br, Pb shares edges with 6 Sn. Through their 6 Br, Sn1 and Sn3 each share edges with 6 Sn. Through its 6 Br, Sn2 shares edges with 3 Pb and 3 Sn.", "The strongest bonds, judged by their lengths, form layers, and the shortest contact between those is Br–Br at 3.86 Å.", "No moments survive from a start with parallel spins.", "Whether the band gap is direct is left open, since the calculated cell is nearly 3 copies of a smaller one, whose bands it folds together."]}, "run_times": {"relaxation_and_ground_state": ["The learned potential PET-MAD, first guess at the structure, which DFT may not use (18 atoms): 12 s on 4 vCPUs (AMD EPYC).", "r²SCAN+rVV10 single point (18 atoms, 18 k-points, spin-polarised): 13 s on 16 vCPUs (Intel Xeon).", "r²SCAN+rVV10 single point (18 atoms, 12 k-points): 16 s on 4 vCPUs (Intel Xeon).", "r²SCAN+rVV10 relaxation, 3 runs (18 atoms): from 9 s (18 k-points, 2 steps) to 21 s (63 k-points, 2 steps) on 16 vCPUs (Intel Xeon), summing to 46 s.", "r²SCAN+rVV10 single point with band energies (18 atoms, 18 k-points, bands at 52 k-points): 15 s on 16 vCPUs (Intel Xeon).", "r²SCAN+rVV10 single point with band energies (18 atoms, 18 k-points, bands at 5 k-points): 24 s on 4 vCPUs (Intel Xeon).", "r²SCAN+rVV10+SOC single point with band energies, 2 runs (18 atoms, 12 k-points): 23 s (bands at 10 k-points) and 27 s (with a search for the band edges over many further k-points) on 16 vCPUs (Intel Xeon).", "Together these used 37 vCPU-minutes."]}}